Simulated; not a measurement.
{"material": "Al0.75Sc0.25N with Ga on 16.7% of the cation sites, as a (0001) film at +1% biaxial strain", "series": ["Al0.75Sc0.25N with 8 X on cation sites, in a cell of 48 formula units, as a film at +1% strain: the element X changes", "Al0.75Sc0.25N with n Ga on cation sites, in a cell of 48 formula units, as a film at +1% strain: the number n changes", "Al0.75Sc0.25N with 8 Ga on cation sites, in a cell of 48 formula units, as a film: the strain changes"], "method": "Plane-wave PAW DFT in our DFT code, with static nuclei, in a neutral periodic cell of 48 formula units, Al28Sc12Ga8N48. Structures were searched with the learned potential PET-MAD, which also proposed the steps, and relaxed on r²SCAN+rVV10's forces at the k-point (¼, ¼, ¼). Values in r²SCAN, PBEsol and LDA are each relaxed again in that functional, on its own lattice, and HSE06's are single points on the r²SCAN+rVV10 structures. Energies, gaps and charges are taken on four k-points that include Γ, after a search for lower electronic states, which also tries spin in the main method, and in the others if the gap is narrow. A gap is between the last filled and the first empty level there, a defect's included. The smooth cutoff is centred at 570 eV, or 510 eV in HSE06. The film is a bulk cell with no surfaces, whose plane is held at this strain from the same composition's stress-free wurtzite phase (positive is tensile). Its height is free. The cations are in one fixed quasi-random arrangement. Coordinations are Hoppe's effective ones, with their weighted bond lengths. The layered structure is the wurtzite's own cell, relaxed with each column's mean buckling held at zero, so it needn't be a minimum. Two cells' levels are lined up by the mean electrostatic potential at their N atoms. There is no vibrational, surface or interface energy.", "known_errors": ["The checks against measurements give mean differences, for r²SCAN+rVV10 unless another method is named. Our marks were set beforehand. A value's is in brackets, and changes between compositions or stresses have to be within 50% of their size, with 80% going the right way.", "The lattice constant a, against AlScN and GaScN films: 0.8% off on 13 values (mark 1%); the changes are 31% off; 9 of 9 go the right way. This met our marks.", "The ratio c/a, against AlScN, AlBN, GaScN and ZnMgO films: 0.9% off on 20 values (mark 1.5%); the changes are 33% off; 12 of 12 go the right way. This met our marks.", "The HSE06 gap, against AlScN, AlBN, AlYN and ZnMgO films: 12% off on 13 values (mark 10%); the changes are 39% off; 7 of 8 go the right way. This missed our marks.", "The dopant's share past which rock salt is lower than wurtzite, against where it first appears in films: 33% off on 4 values (mark 25%). This missed our marks. It's 49% against 35 to 40% in AlScN, 37% against 58% in ZnMgO, and 19% against 30% in AlCrN.", "Other dopants weren't checked, nor the effects of vacancies or strain.", "VASP's r²SCAN+rVV10 differs by 1% on 7 energies (of 339 meV per formula unit on average).", "In undoped crystals, on 33 energies (of 350 meV per formula unit on average), the differences from the RPA are 3% for r²SCAN+rVV10, 5% for r²SCAN, 9% for PBEsol, 6% for LDA and 4% for HSE06.", "A doped cell's stress-free phases are searched twice, the second time harder. So a lower form may remain.", "Another quasi-random arrangement of the dopants changed 36 energies between phases by 5% on average, and 27 meV per formula unit at most."], "energy_over_the_wurtzite_phase_meV_per_formula_unit": {"layered hexagonal (held flat)": {"r²SCAN+rVV10": 265.8, "r²SCAN": 274.5, "PBEsol": 229.4, "LDA": 228.9, "HSE06": 267.1, "methods_agree_on_the_sign": "yes"}}, "lowest_of_these": {"r²SCAN+rVV10": "wurtzite", "r²SCAN": "wurtzite", "PBEsol": "wurtzite", "LDA": "wurtzite", "HSE06": "wurtzite"}, "changes": {"from": "Al0.75Sc0.25N with Ga on 16.7% of the cation sites, as a (0001) film at 0% biaxial strain", "the layered hexagonal (held flat) phase's energy over the wurtzite phase's, in meV per formula unit": {"r²SCAN+rVV10": -65.6, "r²SCAN": -64.5, "PBEsol": -63.7, "LDA": -66.3, "HSE06": -64.7, "methods_agree_on_the_sign": "yes"}, "the wurtzite phase's gap, in eV": {"r²SCAN+rVV10": -0.2, "r²SCAN": -0.19, "PBEsol": -0.18, "LDA": -0.2, "HSE06": -0.19, "methods_agree_on_the_sign": "yes"}, "the wurtzite phase's last filled and first empty levels, in eV": {"HSE06": [0.14, -0.05]}}, "phases": {"wurtzite": {"search": "PET-MAD relaxed 17 starts, of which 17 kept this phase, and r²SCAN+rVV10 refined 1.", "r²SCAN+rVV10": {"a_A": 3.26, "c_A": 5.002, "c_over_a": 1.534, "mean_u": 0.3929, "least_and_most_buckling_of_a_column_A": [0.33, 0.62], "volume_per_cation_site_A3": 23.01, "by_element": {"Al": {"coordination": 4.0, "bond_A": 1.909, "bader_charge_e": 2.49}, "Ga": {"coordination": 4.0, "bond_A": 1.964, "bader_charge_e": 1.64}, "Sc": {"coordination": 4.0, "bond_A": 2.084, "bader_charge_e": 1.89}, "N": {"coordination": 3.8, "bond_A": 1.947, "bader_charge_e": -2.2}}, "mean_stress_in_the_plane_GPa": 3.3}, "r²SCAN": {"a_A": 3.264, "c_A": 5.015}, "PBEsol": {"a_A": 3.265, "c_A": 4.995}, "LDA": {"a_A": 3.239, "c_A": 4.946}, "gap_eV": {"r²SCAN+rVV10": 3.73, "r²SCAN": 3.76, "PBEsol": 3.25, "LDA": 3.22, "HSE06": 4.6}}, "layered hexagonal (held flat)": {"r²SCAN+rVV10": {"a_A": 3.26, "c_A": 4.508, "c_over_a": 1.383, "mean_u": 0.5, "least_and_most_buckling_of_a_column_A": [0.0, 0.0], "volume_per_cation_site_A3": 20.74, "by_element": {"Al": {"coordination": 3.6, "bond_A": 1.868, "bader_charge_e": 2.52}, "Ga": {"coordination": 3.4, "bond_A": 1.893, "bader_charge_e": 1.71}, "Sc": {"coordination": 4.4, "bond_A": 2.054, "bader_charge_e": 1.86}, "N": {"coordination": 3.6, "bond_A": 1.909, "bader_charge_e": -2.22}}, "mean_stress_in_the_plane_GPa": -20.6}, "r²SCAN": {"a_A": 3.264, "c_A": 4.526}, "PBEsol": {"a_A": 3.265, "c_A": 4.496}, "LDA": {"a_A": 3.239, "c_A": 4.446}, "gap_eV": {"r²SCAN+rVV10": 2.2, "r²SCAN": 2.22, "PBEsol": 1.78, "LDA": 1.73, "HSE06": 3.01}, "last_filled_and_first_empty_levels'_shifts_from_the_wurtzite_phase_eV": {"HSE06": [1.23, -0.37]}}}, "r²SCAN+rVV10_structure_of_the_wurtzite_phase": {"cell_A": [[9.78, 0.0, 0.0], [0.0, 11.292, 0.0], [0.0, 0.0, 10.003]], "fractional_positions": {"Al": "0.9992 0.0040 0.0010; 0.1609 0.2510 0.0032; 0.9986 0.1628 0.2507; 0.1622 0.4118 0.2481; 0.9941 0.0013 0.5026; 0.9939 0.1668 0.7534; 0.0006 0.4999 0.0005; 0.1564 0.9204 0.2571; 0.9946 0.4981 0.5030; 0.1570 0.7536 0.5072; 0.9916 0.6653 0.7495; 0.1584 0.9199 0.7477; 0.3304 0.1724 0.2608; 0.5025 0.4080 0.2592; 0.5100 0.2486 0.5003; 0.3332 0.4964 0.0097; 0.5009 0.7495 0.9999; 0.5070 0.9212 0.2559; 0.5089 0.7511 0.5040; 0.5031 0.9136 0.7480; 0.8371 0.2464 0.0019; 0.6694 0.1612 0.2559; 0.8341 0.2495 0.5024; 0.6754 0.1648 0.7488; 0.8389 0.7500 0.0004; 0.8378 0.9206 0.2512; 0.6762 0.5006 0.5026; 0.8407 0.9165 0.7514", "Ga": "0.1534 0.2527 0.5009; 0.1585 0.4165 0.7554; 0.0026 0.6703 0.2537; 0.6738 0.9990 0.5054; 0.8378 0.4147 0.7539; 0.6665 0.5011 0.0012; 0.8337 0.7508 0.5018; 0.6756 0.6715 0.7553", "Sc": "0.1564 0.7512 0.9893; 0.3292 0.0003 0.0043; 0.5024 0.2528 0.0002; 0.3326 0.9945 0.4835; 0.3285 0.1650 0.7355; 0.5053 0.4177 0.7392; 0.3314 0.6728 0.2437; 0.3279 0.4970 0.4842; 0.3332 0.6686 0.7415; 0.6726 0.9956 0.9904; 0.8364 0.4121 0.2427; 0.6692 0.6708 0.2412", "N": "0.0001 0.0031 0.1923; 0.1625 0.2472 0.1959; 0.9923 0.1622 0.4409; 0.1451 0.4136 0.4355; 0.9971 0.0051 0.6925; 0.1459 0.2534 0.6946; 0.9988 0.1681 0.9447; 0.1655 0.4170 0.9530; 0.0133 0.5064 0.1878; 0.1587 0.7640 0.1956; 0.0016 0.6621 0.4497; 0.1453 0.9118 0.4455; 0.9981 0.5040 0.6930; 0.1480 0.7562 0.7011; 0.9833 0.6553 0.9372; 0.1540 0.9270 0.9360; 0.3311 0.0034 0.2248; 0.5015 0.2440 0.2108; 0.3343 0.1813 0.4539; 0.5177 0.4117 0.4519; 0.3322 0.9832 0.6955; 0.5162 0.2401 0.6904; 0.3212 0.1743 0.9447; 0.4961 0.4275 0.9464; 0.3343 0.4839 0.2076; 0.4996 0.7675 0.1875; 0.3317 0.6842 0.4601; 0.5171 0.9091 0.4438; 0.3211 0.4936 0.6886; 0.5149 0.7547 0.6921; 0.3410 0.6590 0.9597; 0.4971 0.9053 0.9360; 0.6693 0.0001 0.2009; 0.8331 0.2339 0.1913; 0.6719 0.1665 0.4462; 0.8345 0.4142 0.4516; 0.6724 0.9981 0.7060; 0.8348 0.2470 0.6925; 0.6804 0.1720 0.9365; 0.8382 0.4122 0.9552; 0.6539 0.4923 0.1954; 0.8461 0.7612 0.1894; 0.6663 0.6630 0.4490; 0.8378 0.9176 0.4420; 0.6827 0.5084 0.6926; 0.8383 0.7558 0.6964; 0.6701 0.6721 0.9558; 0.8510 0.9091 0.9402"}}, "run_times": ["one phase's search with PET-MAD, and its r²SCAN+rVV10 relaxations in our DFT code, 2 runs (96 atoms): 133 to 204 s each on 8 vCPUs (AMD EPYC).", "one phase's r²SCAN+rVV10 relaxations in our DFT code as a clamped film, with starts and steps from PET-MAD (96 atoms): 125 s on 8 vCPUs (AMD EPYC).", "one route's r²SCAN+rVV10 relaxations and elastic bands in our DFT code, with starts and steps from PET-MAD (96 atoms): 411 s on 8 vCPUs (AMD EPYC).", "r²SCAN+rVV10 single points in our DFT code, with a search for lower electronic states and Bader charges (96 atoms): 851 s on 8 vCPUs (Intel Xeon).", "the phases, bands and saddle relaxed again in r²SCAN, in our DFT code, with steps from PET-MAD (96 atoms): 750 s on 8 vCPUs (Intel Xeon).", "r²SCAN single points in our DFT code, with a search for lower electronic states (96 atoms): 162 s on 8 vCPUs (AMD EPYC).", "the phases, bands and saddle relaxed again in PBEsol, in our DFT code, with steps from PET-MAD (96 atoms): 417 s on 8 vCPUs (AMD EPYC).", "PBEsol single points in our DFT code, with a search for lower electronic states (96 atoms): 44 s on 8 vCPUs (AMD EPYC).", "the phases, bands and saddle relaxed again in LDA, in our DFT code, with steps from PET-MAD (96 atoms): 729 s on 8 vCPUs (Intel Xeon).", "LDA single points in our DFT code, with a search for lower electronic states (96 atoms): 79 s on 8 vCPUs (Intel Xeon).", "HSE06 single points in our DFT code, with a search for lower electronic states (96 atoms): 26 s on one H100."]}